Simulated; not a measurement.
{"material": "Al0.75Sc0.25N with La on 2.08% of the cation sites, stress-free", "series": ["Al0.75Sc0.25N with 1 X on cation sites, in a cell of 48 formula units, stress-free: the element X changes", "Wurtzites with 1 La on cation sites, in a cell of 48 formula units, stress-free: the host changes", "Al0.75Sc0.25N with n La on cation sites, in a cell of 48 formula units, stress-free: the number n changes"], "method": "Plane-wave PAW DFT in our DFT code, with static nuclei, in a neutral periodic cell of 48 formula units, Al35Sc12LaN48. Structures were searched with the learned potential PET-MAD, which also proposed the steps, and relaxed on r²SCAN+rVV10's forces at the k-point (¼, ¼, ¼). Values in r²SCAN, PBEsol and LDA are each relaxed again in that functional, on its own lattice, and HSE06's are single points on the r²SCAN+rVV10 structures. Energies, gaps and charges are taken on four k-points that include Γ, after a search for lower electronic states, which also tries spin in the main method, and in the others if the gap is narrow. A gap is between the last filled and the first empty level there, a defect's included. The smooth cutoff is centred at 570 eV, or 510 eV in HSE06. The cell's size and c/a are free, and it keeps its hexagonal or cubic shape. The cations are in one fixed quasi-random arrangement. Coordinations are Hoppe's effective ones, with their weighted bond lengths. The layered structure is the wurtzite's own cell, relaxed with each column's mean buckling held at zero, so it needn't be a minimum. Rock salt and zinc blende have a quasi-random arrangement of their own. Two cells' levels are lined up by the mean electrostatic potential at their N atoms. There is no vibrational, surface or interface energy.", "known_errors": ["The checks against measurements give mean differences, for r²SCAN+rVV10 unless another method is named. Our marks were set beforehand. A value's is in brackets, and changes between compositions or stresses have to be within 50% of their size, with 80% going the right way.", "The lattice constant a, against AlScN and GaScN films: 0.8% off on 13 values (mark 1%); the changes are 31% off; 9 of 9 go the right way. This met our marks.", "The ratio c/a, against AlScN, AlBN, GaScN and ZnMgO films: 0.9% off on 20 values (mark 1.5%); the changes are 33% off; 12 of 12 go the right way. This met our marks.", "The HSE06 gap, against AlScN, AlBN, AlYN and ZnMgO films: 12% off on 13 values (mark 10%); the changes are 39% off; 7 of 8 go the right way. This missed our marks.", "The dopant's share past which rock salt is lower than wurtzite, against where it first appears in films: 33% off on 4 values (mark 25%). This missed our marks. It's 49% against 35 to 40% in AlScN, 37% against 58% in ZnMgO, and 19% against 30% in AlCrN.", "Other dopants weren't checked, nor the effects of vacancies or strain.", "VASP's r²SCAN+rVV10 differs by 1% on 7 energies (of 339 meV per formula unit on average).", "In undoped crystals, on 33 energies (of 350 meV per formula unit on average), the differences from the RPA are 3% for r²SCAN+rVV10, 5% for r²SCAN, 9% for PBEsol, 6% for LDA and 4% for HSE06.", "A doped cell's stress-free phases are searched twice, the second time harder. So a lower form may remain.", "Another quasi-random arrangement of the dopants changed 36 energies between phases by 5% on average, and 27 meV per formula unit at most."], "energy_over_the_wurtzite_phase_meV_per_formula_unit": {"layered hexagonal (held flat)": {"r²SCAN+rVV10": 141.3, "r²SCAN": 151.3, "PBEsol": 100.6, "LDA": 94.5, "HSE06": 137.7, "methods_agree_on_the_sign": "yes"}, "rock salt": {"r²SCAN+rVV10": 218.3, "r²SCAN": 261.9, "PBEsol": 130.7, "LDA": 113.7, "HSE06": 221.6, "methods_agree_on_the_sign": "yes"}, "zinc blende": {"r²SCAN+rVV10": 109.6, "r²SCAN": 108.6, "PBEsol": 102.3, "LDA": 105.7, "HSE06": 113.2, "methods_agree_on_the_sign": "yes"}}, "lowest_of_these": {"r²SCAN+rVV10": "wurtzite", "r²SCAN": "wurtzite", "PBEsol": "wurtzite", "LDA": "wurtzite", "HSE06": "wurtzite"}, "changes": {"from": "AlN with Sc on 25% of the cation sites, stress-free", "the layered hexagonal (held flat) phase's energy over the wurtzite phase's, in meV per formula unit": {"r²SCAN+rVV10": 29.7, "r²SCAN": 29.0, "PBEsol": 25.8, "LDA": 28.1, "HSE06": 28.0, "methods_agree_on_the_sign": "yes"}, "the rock salt phase's energy over the wurtzite phase's, in meV per formula unit": {"r²SCAN+rVV10": 60.6, "r²SCAN": 59.5, "PBEsol": 56.2, "LDA": 60.3, "HSE06": 61.3, "methods_agree_on_the_sign": "yes"}, "the zinc blende phase's energy over the wurtzite phase's, in meV per formula unit": {"r²SCAN+rVV10": 9.8, "r²SCAN": 9.7, "PBEsol": 8.9, "LDA": 9.2, "HSE06": 9.5, "methods_agree_on_the_sign": "yes"}, "the wurtzite phase's gap, in eV": {"r²SCAN+rVV10": -0.3, "r²SCAN": -0.31, "PBEsol": -0.26, "LDA": -0.23, "HSE06": -0.3, "methods_agree_on_the_sign": "yes"}, "the wurtzite phase's last filled and first empty levels, in eV": {"HSE06": [0.16, -0.13]}}, "phases": {"wurtzite": {"search": "PET-MAD relaxed 51 starts, of which 51 kept this phase, and r²SCAN+rVV10 refined 2.", "r²SCAN+rVV10": {"a_A": 3.234, "c_A": 5.033, "c_over_a": 1.556, "mean_u": 0.3905, "least_and_most_buckling_of_a_column_A": [0.34, 0.65], "volume_per_cation_site_A3": 22.79, "by_element": {"Al": {"coordination": 4.0, "bond_A": 1.905, "bader_charge_e": 2.49}, "Sc": {"coordination": 4.0, "bond_A": 2.077, "bader_charge_e": 1.88}, "La": {"coordination": 4.0, "bond_A": 2.307, "bader_charge_e": 1.78}, "N": {"coordination": 3.8, "bond_A": 1.935, "bader_charge_e": -2.33}}}, "r²SCAN": {"a_A": 3.237, "c_A": 5.046}, "PBEsol": {"a_A": 3.24, "c_A": 5.024}, "LDA": {"a_A": 3.216, "c_A": 4.976}, "gap_eV": {"r²SCAN+rVV10": 3.63, "r²SCAN": 3.66, "PBEsol": 3.17, "LDA": 3.17, "HSE06": 4.51}}, "layered hexagonal (held flat)": {"r²SCAN+rVV10": {"a_A": 3.415, "c_A": 4.289, "c_over_a": 1.256, "mean_u": 0.5, "least_and_most_buckling_of_a_column_A": [0.0, 0.0], "volume_per_cation_site_A3": 21.66, "by_element": {"Al": {"coordination": 4.5, "bond_A": 1.971, "bader_charge_e": 2.51}, "Sc": {"coordination": 4.8, "bond_A": 2.106, "bader_charge_e": 1.88}, "La": {"coordination": 4.9, "bond_A": 2.298, "bader_charge_e": 1.75}, "N": {"coordination": 4.5, "bond_A": 2.001, "bader_charge_e": -2.34}}}, "r²SCAN": {"a_A": 3.419, "c_A": 4.296}, "PBEsol": {"a_A": 3.422, "c_A": 4.278}, "LDA": {"a_A": 3.396, "c_A": 4.237}, "gap_eV": {"r²SCAN+rVV10": 2.13, "r²SCAN": 2.15, "PBEsol": 1.74, "LDA": 1.69, "HSE06": 2.97}, "last_filled_and_first_empty_levels'_shifts_from_the_wurtzite_phase_eV": {"HSE06": [1.17, -0.38]}}, "rock salt": {"search": "PET-MAD relaxed 51 starts, of which 51 kept this phase, and r²SCAN+rVV10 refined 2.", "r²SCAN+rVV10": {"a_A": 4.209, "volume_per_cation_site_A3": 18.64, "by_element": {"Al": {"coordination": 5.7, "bond_A": 2.058, "bader_charge_e": 2.52}, "Sc": {"coordination": 5.8, "bond_A": 2.164, "bader_charge_e": 1.89}, "La": {"coordination": 5.8, "bond_A": 2.309, "bader_charge_e": 1.73}, "N": {"coordination": 5.6, "bond_A": 2.082, "bader_charge_e": -2.35}}}, "r²SCAN": {"a_A": 4.215}, "PBEsol": {"a_A": 4.209}, "LDA": {"a_A": 4.174}, "gap_eV": {"r²SCAN+rVV10": 1.68, "r²SCAN": 1.73, "PBEsol": 1.23, "LDA": 1.17, "HSE06": 2.56}, "last_filled_and_first_empty_levels'_shifts_from_the_wurtzite_phase_eV": {"HSE06": [1.26, -0.69]}}, "zinc blende": {"search": "PET-MAD relaxed 51 starts, of which 51 kept this phase, and r²SCAN+rVV10 refined 2.", "r²SCAN+rVV10": {"a_A": 4.515, "volume_per_cation_site_A3": 23.0, "by_element": {"Al": {"coordination": 4.0, "bond_A": 1.911, "bader_charge_e": 2.48}, "Sc": {"coordination": 4.0, "bond_A": 2.067, "bader_charge_e": 1.86}, "La": {"coordination": 4.0, "bond_A": 2.293, "bader_charge_e": 1.75}, "N": {"coordination": 3.8, "bond_A": 1.94, "bader_charge_e": -2.31}}}, "r²SCAN": {"a_A": 4.521}, "PBEsol": {"a_A": 4.518}, "LDA": {"a_A": 4.481}, "gap_eV": {"r²SCAN+rVV10": 2.88, "r²SCAN": 2.92, "PBEsol": 2.44, "LDA": 2.43, "HSE06": 3.66}, "last_filled_and_first_empty_levels'_shifts_from_the_wurtzite_phase_eV": {"HSE06": [0.24, -0.61]}}}, "r²SCAN+rVV10_structure_of_the_wurtzite_phase": {"cell_A": [[9.702, 0.0, 0.0], [0.0, 11.203, 0.0], [0.0, 0.0, 10.067]], "fractional_positions": {"Al": "0.9983 0.0060 0.0010; 0.1627 0.2496 0.0022; 0.9990 0.1628 0.2509; 0.1623 0.4025 0.2477; 0.9933 0.0010 0.5010; 0.1538 0.2531 0.5010; 0.9947 0.1686 0.7517; 0.1602 0.4123 0.7542; 0.9980 0.4903 0.9903; 0.1617 0.9257 0.2557; 0.9946 0.4943 0.5179; 0.1593 0.7549 0.5219; 0.9902 0.6627 0.7471; 0.1597 0.9252 0.7484; 0.3331 0.1743 0.2633; 0.5029 0.4122 0.2564; 0.5097 0.2503 0.4994; 0.3324 0.4943 0.0065; 0.5033 0.7487 0.9955; 0.5073 0.9231 0.2588; 0.5103 0.7520 0.5052; 0.5043 0.9136 0.7449; 0.8352 0.2468 0.9992; 0.6677 0.1631 0.2585; 0.6740 0.9987 0.5043; 0.8346 0.2490 0.5046; 0.6751 0.1638 0.7469; 0.8337 0.4135 0.7546; 0.6655 0.5018 0.9973; 0.8329 0.7522 0.9917; 0.8316 0.9255 0.2531; 0.6772 0.5026 0.5054; 0.8314 0.7524 0.5157; 0.6744 0.6698 0.7547; 0.8393 0.9186 0.7500", "Sc": "0.1617 0.7554 0.9733; 0.3310 0.9994 0.0095; 0.5040 0.2530 0.0017; 0.3327 0.9960 0.4821; 0.3293 0.1649 0.7360; 0.5046 0.4177 0.7399; 0.3370 0.6763 0.2388; 0.3266 0.4971 0.4831; 0.3376 0.6651 0.7428; 0.6720 0.9947 0.9946; 0.8308 0.4055 0.2443; 0.6647 0.6734 0.2421", "La": "0.0047 0.6665 0.2549", "N": "0.9991 0.0027 0.1930; 0.1664 0.2411 0.1943; 0.9961 0.1641 0.4410; 0.1426 0.4115 0.4358; 0.9971 0.0061 0.6892; 0.1468 0.2549 0.6882; 0.9987 0.1698 0.9426; 0.1687 0.4130 0.9429; 0.0091 0.4742 0.1738; 0.1823 0.7794 0.1747; 0.9980 0.6631 0.4902; 0.1444 0.9083 0.4431; 0.9978 0.4948 0.7062; 0.1525 0.7579 0.7143; 0.9835 0.6540 0.9427; 0.1551 0.9352 0.9326; 0.3351 0.0075 0.2301; 0.5024 0.2474 0.2121; 0.3304 0.1858 0.4550; 0.5191 0.4147 0.4484; 0.3334 0.9836 0.6901; 0.5162 0.2412 0.6877; 0.3243 0.1728 0.9440; 0.4993 0.4280 0.9454; 0.3307 0.4844 0.2048; 0.5015 0.7716 0.1825; 0.3307 0.6854 0.4593; 0.5203 0.9110 0.4452; 0.3168 0.4899 0.6866; 0.5187 0.7521 0.6915; 0.3447 0.6564 0.9549; 0.4972 0.9055 0.9316; 0.6657 0.0047 0.2033; 0.8314 0.2302 0.1884; 0.6723 0.1636 0.4478; 0.8351 0.4150 0.4542; 0.6721 0.9986 0.6961; 0.8339 0.2502 0.6933; 0.6790 0.1691 0.9335; 0.8280 0.4115 0.9456; 0.6542 0.4956 0.1850; 0.8232 0.7745 0.1764; 0.6734 0.6665 0.4511; 0.8345 0.9143 0.4452; 0.6847 0.5096 0.6943; 0.8321 0.7554 0.7023; 0.6683 0.6671 0.9458; 0.8509 0.9128 0.9355"}}, "run_times": ["one phase's search with PET-MAD, and its r²SCAN+rVV10 relaxations in our DFT code, 6 runs (96 atoms): 123 to 276 s each on 8 vCPUs (AMD EPYC).", "one route's r²SCAN+rVV10 relaxations and elastic bands in our DFT code, with starts and steps from PET-MAD (96 atoms): 776 s on 8 vCPUs (AMD EPYC).", "r²SCAN+rVV10 single points in our DFT code, with a search for lower electronic states and Bader charges (96 atoms): 445 s on 16 vCPUs (AMD EPYC).", "the phases, bands and saddle relaxed again in r²SCAN, in our DFT code, with steps from PET-MAD (96 atoms): 457 s on 8 vCPUs (AMD EPYC).", "r²SCAN single points in our DFT code, with a search for lower electronic states (96 atoms): 154 s on 16 vCPUs (AMD EPYC).", "the phases, bands and saddle relaxed again in PBEsol, in our DFT code, with steps from PET-MAD (96 atoms): 468 s on 8 vCPUs (AMD EPYC).", "PBEsol single points in our DFT code, with a search for lower electronic states (96 atoms): 63 s on 16 vCPUs (AMD EPYC).", "the phases, bands and saddle relaxed again in LDA, in our DFT code, with steps from PET-MAD (96 atoms): 497 s on 8 vCPUs (AMD EPYC).", "LDA single points in our DFT code, with a search for lower electronic states (96 atoms): 48 s on 16 vCPUs (AMD EPYC).", "HSE06 single points in our DFT code, with a search for lower electronic states (96 atoms): 44 s on one H200."]}